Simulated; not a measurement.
{"material": "amorphous SiO₂/largely crystalline HfO₂ with an oxide layer of 50% Sn and 50% Sr", "family": "dipole layers between amorphous silica and largely crystalline hafnia", "design": {"dopant": "Sr", "codopant": "Sn", "share": 50}, "added_cations_1e14_per_cm2": {"Sn": 3.63, "Sr": 3.63}, "method": "Learned potentials made this structure. NEP89 quenched the two films, and PET-MAD relaxed them, and then, with every mass set to 25 u, melted the middle of the stack at 5000 K, held it at 3200 K for 4.5 ps, cooled it to 1400 K in 9 ps and then to 100 K, and relaxed it. r²SCAN at 500 eV (PAW, Γ point, dipole correction) then relaxed it for up to 12 steps, towards 0.12 eV/Å. Atoms tagged 0 stayed where the potentials put them, and those tagged 2 moved as one body. The undoped stacks' and crystalline oxides' values were calculated beforehand in the DFT code, with the same PAW files. A threshold shift is the vacuum step of a blank, which is the same stack with a layer of HfO₂, less this stack's.", "check_against_measurements": "This method missed its check: for six elements, differences between mean shifts were 0.32 V off, where 0.25 was allowed and predicting no change gives 0.44. That supports a large change's direction, and not its size. The other quantities are unchecked. No measured shift was compared for Sn. Measured with Sr alone, in other stacks: the most negative of five caps of unknown dose (Kirsch et al., Applied Physics Letters, 2008), whose shifts were 0.25 to 0.6 V in size (Sivasubramani et al., VLSI Symposium 2007).", "limits": "There is no silicon channel, gate metal or fixed charge, and the layer was put at the interface by hand. The potentials have no explicit long-range electrostatics. PET-MAD's energies favour large dipoles more than r²SCAN's do, so it probably exaggerates differences between layers. The slab's free faces can set its gap. The melt's height is fixed by an assumed volume for each oxide, which the added thickness mostly repeats.", "note": "This is one small glass. Its step scatters from glass to glass by 0.6 to 1.2 V, depending on the layer, so only the mean of many is a prediction. A state's shares are as the DFT code divides it among the atoms, and another division would give other shares.", "zero_of_the_shifts": "The blank only adds HfO₂ to HfO₂, which should shift nothing, yet its vacuum step lies 0.26 ± 0.05 V from that of the stack with no layer, for an unknown cause. So the zero of these shifts is unsure by about that much, and those from the blank were mostly more negative than the measured ones.", "threshold_shift_of_all_cells_V": {"mean": -0.624, "standard_error": 0.077, "cells": 123, "mean_from_the_stack_with_no_layer": -0.378}, "r2SCAN": {"vacuum_step_hafnia_less_silica_eV": 0.013, "slab_gap_eV": 2.684, "highest_filled_state_shares": {"O": 0.95, "Si": 0.0, "Hf": 0.05, "Sr": 0.0, "Sn": 0.0}, "lowest_empty_state_shares": {"O": 0.58, "Si": 0.08, "Hf": 0.02, "Sr": 0.03, "Sn": 0.29}, "threshold_shift_V": -1.842, "largest_force_left_eV_per_angstrom": 0.119, "dopants": {"Sn": {"effective_coordination_number": 5.1, "oxygen_bond_angstrom": 2.035, "share_of_its_oxygens_on_Si": 0.5, "share_of_its_oxygens_on_Hf": 0.5}, "Sr": {"effective_coordination_number": 4.95, "oxygen_bond_angstrom": 2.555, "share_of_its_oxygens_on_Si": 0.7, "share_of_its_oxygens_on_Hf": 0.39}}, "Si_O_Si_bridges": 40, "oxygens_on_one_Si": 16, "O_O_bonds": 0}, "structure_from_the_learned_potentials": {"cell_angstrom": [10.5, 10.5, 29.0], "elements": "O O Si O O Si O O O O Si Si O Si O O Si Si Si O Si O O O Si Si O O O O Si Si O O O O Si O O O O O Si O Si Si O Si O O O O Si O O O O O O O O Si O Si Si Si O O Si O O O O O Hf O O O O O O Hf Hf Hf Hf O Hf Hf O O O O O O O Hf O Hf O O O O O O Hf O Hf Hf O O Hf O Hf O O O O O Hf Hf Hf O O Hf O O O Hf O O O Hf Hf O O Hf O O O O Hf Hf O O Sr Sr O Sn Sn Sr O O O O O O O O O Sn Sr O Sn O", "tags": "10011100110111100111001010010100011010000001010000110001011001111111010121122121211112211111222221211221122211222122111111112222111221221211222211111111111111111111", "positions_angstrom": [[9.24, 0.329, 11.664], [4.109, 6.675, 7.393], [1.584, 4.051, 7.916], [4.643, 7.711, 18.139], [6.751, 6.994, 13.267], [2.418, 5.324, 10.519], [2.352, 7.379, 5.639], [8.678, 5.124, 7.533], [1.492, 4.388, 9.542], [8.842, 3.59, 9.691], [1.629, 8.667, 6.36], [8.304, 6.767, 12.758], [2.986, 0.644, 15.458], [1.662, 8.41, 9.613], [3.723, 2.597, 12.308], [1.655, 8.47, 7.986], [7.398, 9.168, 8.449], [2.677, 10.247, 14.14], [0.034, 0.422, 15.068], [4.039, 0.529, 17.986], [3.836, 0.393, 6.218], [2.869, 3.189, 7.448], [1.133, 0.19, 13.81], [0.127, 3.354, 7.752], [4.301, 0.697, 16.39], [7.943, 5.652, 6.169], [7.91, 9.407, 5.349], [0.204, 8.942, 10.271], [6.96, 10.434, 7.529], [1.997, 1.321, 9.589], [5.672, 6.67, 7.812], [6.789, 10.482, 5.908], [5.194, 10.15, 5.668], [2.964, 9.39, 9.893], [6.102, 0.959, 12.492], [5.534, 3.272, 6.574], [9.245, 9.347, 10.986], [0.074, 8.82, 5.872], [6.182, 8.06, 8.508], [6.534, 6.389, 6.481], [7.602, 4.289, 5.296], [2.514, 9.981, 5.966], [3.943, 3.288, 6.218], [4.52, 0.797, 10.468], [9.007, 8.393, 6.075], [4.538, 1.232, 12.059], [3.984, 0.674, 7.823], [2.973, 6.073, 6.387], [8.116, 2.613, 7.199], [3.692, 1.853, 5.464], [2.595, 3.7, 14.46], [2.029, 6.91, 10.247], [9.042, 3.619, 8.047], [3.614, 4.779, 5.564], [7.008, 1.477, 5.264], [5.086, 9.748, 16.242], [8.846, 6.849, 5.522], [5.467, 6.702, 10.991], [6.451, 4.092, 10.902], [8.65, 8.45, 7.673], [5.913, 5.393, 8.78], [3.303, 0.479, 9.353], [8.646, 2.992, 12.164], [8.056, 4.083, 11.094], [3.301, 4.008, 13.049], [5.449, 5.288, 10.331], [9.032, 0.128, 14.415], [3.902, 4.803, 10.198], [7.038, 2.917, 6.033], [7.916, 9.464, 9.946], [1.665, 5.462, 7.138], [3.669, 0.076, 12.849], [0.569, 6.029, 23.73], [10.362, 4.116, 18.804], [3.175, 4.407, 19.409], [8.21, 7.77, 21.721], [5.489, 0.775, 21.916], [9.536, 0.602, 18.024], [8.254, 2.519, 23.676], [1.791, 9.352, 19.796], [0.564, 2.529, 23.735], [5.726, 9.584, 18.445], [3.032, 7.72, 19.489], [0.076, 5.988, 18.11], [2.964, 0.671, 19.667], [0.562, 9.532, 23.737], [6.962, 4.27, 23.303], [8.236, 7.776, 19.559], [2.13, 3.412, 17.731], [0.803, 5.389, 16.334], [4.174, 5.006, 17.681], [7.137, 8.158, 17.851], [8.21, 4.268, 21.718], [8.254, 9.515, 23.682], [5.489, 4.275, 21.913], [1.712, 7.78, 23.308], [0.239, 0.777, 21.919], [0.466, 9.61, 18.258], [2.959, 7.786, 21.721], [3.807, 2.544, 20.032], [7.588, 2.504, 14.774], [8.209, 0.767, 21.723], [5.489, 7.778, 21.915], [6.479, 4.726, 15.906], [6.813, 2.76, 16.74], [0.237, 7.78, 21.921], [4.374, 2.526, 22.202], [6.96, 7.77, 23.306], [8.737, 8.177, 11.998], [9.478, 6.118, 20.073], [1.71, 0.78, 23.311], [8.259, 6.014, 23.676], [9.625, 2.524, 22.205], [0.201, 1.93, 15.688], [5.813, 2.523, 23.73], [3.005, 9.531, 23.681], [8.725, 3.023, 17.248], [8.926, 2.485, 20.062], [8.328, 4.391, 19.383], [6.163, 6.007, 17.756], [0.112, 2.402, 17.71], [1.357, 1.053, 18.616], [6.554, 3.964, 18.404], [8.24, 0.652, 19.559], [2.96, 4.278, 21.717], [3.01, 6.03, 23.671], [3.007, 2.533, 23.679], [9.627, 6.024, 22.204], [5.074, 2.026, 16.046], [1.818, 6.046, 19.197], [4.161, 6.019, 20.131], [9.623, 9.527, 22.208], [6.958, 0.77, 23.308], [7.003, 9.51, 19.963], [5.816, 6.024, 23.727], [4.377, 6.027, 22.199], [6.948, 6.172, 19.621], [0.239, 4.275, 21.919], [3.569, 6.179, 15.287], [9.541, 9.543, 20.031], [1.714, 4.277, 23.305], [4.372, 9.527, 22.206], [5.812, 9.523, 23.734], [2.96, 0.784, 21.724], [9.309, 4.337, 15.144], [8.544, 8.263, 15.831], [2.243, 8.293, 17.529], [3.797, 8.026, 16.201], [7.966, 1.367, 13.214], [0.456, 2.232, 10.981], [8.518, 5.721, 17.586], [0.236, 9.739, 16.146], [8.502, 5.558, 11.63], [4.684, 4.83, 13.106], [3.001, 8.711, 14.468], [4.304, 9.531, 20.031], [9.852, 7.92, 18.079], [2.161, 4.737, 12.046], [9.136, 6.509, 14.089], [2.677, 4.631, 16.238], [5.48, 8.82, 11.47], [6.774, 0.909, 18.105], [5.567, 5.862, 14.513], [5.803, 7.243, 15.901]]}, "structure_after_r2SCAN": {"cell_angstrom": [10.5, 10.5, 29.0], "elements": "O O Si O O Si O O O O Si Si O Si O O Si Si Si O Si O O O Si Si O O O O Si Si O O O O Si O O O O O Si O Si Si O Si O O O O Si O O O O O O O O Si O Si Si Si O O Si O O O O O Hf O O O O O O Hf Hf Hf Hf O Hf Hf O O O O O O O Hf O Hf O O O O O O Hf O Hf Hf O O Hf O Hf O O O O O Hf Hf Hf O O Hf O O O Hf O O O Hf Hf O O Hf O O O O Hf Hf O O Sr Sr O Sn Sn Sr O O O O O O O O O Sn Sr O Sn O", "tags": "10011100110111100111001010010100011010000001010000110001011001111111010121122121211112211111222221211221122211222122111111112222111221221211222211111111111111111111", "positions_angstrom": [[9.319, 0.519, 11.485], [4.109, 6.675, 7.393], [1.584, 4.051, 7.916], [4.922, 7.921, 17.756], [6.872, 7.039, 12.925], [2.459, 5.369, 10.461], [2.352, 7.379, 5.639], [8.678, 5.124, 7.533], [1.507, 4.416, 9.528], [8.84, 3.607, 9.655], [1.629, 8.667, 6.36], [8.458, 6.895, 12.546], [3.15, 0.813, 15.169], [1.71, 8.458, 9.602], [3.794, 2.661, 12.066], [1.655, 8.47, 7.986], [7.398, 9.168, 8.449], [2.812, 10.406, 13.875], [0.245, 0.655, 14.784], [4.298, 0.656, 17.598], [3.836, 0.393, 6.218], [2.869, 3.189, 7.448], [1.315, 0.474, 13.466], [0.127, 3.354, 7.752], [4.523, 0.87, 16.007], [7.943, 5.652, 6.169], [7.91, 9.407, 5.349], [0.271, 9.054, 10.208], [6.96, 10.434, 7.529], [2.081, 1.367, 9.632], [5.672, 6.67, 7.812], [6.789, 10.482, 5.908], [5.194, 10.15, 5.668], [3.015, 9.424, 9.872], [6.267, 1.147, 12.32], [5.534, 3.272, 6.574], [9.324, 9.506, 10.888], [0.074, 8.82, 5.872], [6.182, 8.06, 8.508], [6.534, 6.389, 6.481], [7.602, 4.289, 5.296], [2.514, 9.981, 5.966], [3.943, 3.288, 6.218], [4.676, 0.832, 10.315], [9.007, 8.393, 6.075], [4.709, 1.35, 11.869], [3.984, 0.674, 7.823], [2.973, 6.073, 6.387], [8.116, 2.613, 7.199], [3.692, 1.853, 5.464], [2.832, 3.703, 14.302], [2.051, 6.948, 10.205], [9.042, 3.619, 8.047], [3.614, 4.779, 5.564], [7.008, 1.477, 5.264], [5.313, 9.937, 15.784], [8.846, 6.849, 5.522], [5.249, 6.793, 10.884], [6.555, 4.264, 10.937], [8.65, 8.45, 7.673], [5.913, 5.393, 8.78], [3.358, 0.502, 9.347], [8.813, 3.232, 12.148], [8.171, 4.238, 11.022], [3.456, 4.054, 12.878], [5.435, 5.339, 10.333], [9.248, 0.294, 14.174], [3.917, 4.765, 10.125], [7.038, 2.917, 6.033], [7.949, 9.521, 9.912], [1.665, 5.462, 7.138], [3.88, 0.171, 12.647], [0.931, 6.229, 23.323], [10.66, 4.366, 18.419], [3.506, 4.587, 19.052], [8.571, 7.97, 21.314], [5.85, 0.975, 21.509], [9.784, 0.752, 17.602], [8.615, 2.718, 23.269], [2.116, 9.543, 19.412], [0.925, 2.729, 23.328], [6.016, 9.769, 18.054], [3.348, 7.902, 19.126], [0.404, 6.234, 17.769], [3.262, 0.868, 19.288], [0.924, 9.732, 23.33], [7.323, 4.47, 22.896], [8.536, 7.982, 19.169], [2.398, 3.587, 17.444], [1.055, 5.587, 15.979], [4.436, 5.209, 17.279], [7.418, 8.351, 17.445], [8.571, 4.468, 21.311], [8.615, 9.715, 23.275], [5.85, 4.475, 21.506], [2.073, 7.98, 22.9], [0.6, 0.977, 21.512], [0.773, 9.809, 17.904], [3.321, 7.986, 21.314], [4.157, 2.721, 19.626], [7.795, 2.59, 14.634], [8.571, 0.967, 21.316], [5.85, 7.978, 21.508], [6.749, 4.896, 15.597], [6.993, 2.901, 16.521], [0.598, 7.98, 21.514], [4.735, 2.725, 21.795], [7.321, 7.97, 22.899], [8.871, 8.374, 11.952], [9.803, 6.341, 19.668], [2.071, 0.98, 22.904], [8.62, 6.214, 23.269], [9.986, 2.724, 21.798], [0.379, 2.161, 15.392], [6.174, 2.723, 23.323], [3.366, 9.731, 23.274], [8.912, 3.228, 17.062], [9.367, 2.653, 19.632], [8.631, 4.593, 18.978], [6.432, 6.215, 17.415], [0.343, 2.603, 17.45], [1.593, 1.258, 18.328], [6.773, 4.195, 18.119], [8.55, 0.846, 19.174], [3.322, 4.478, 21.31], [3.372, 6.23, 23.264], [3.369, 2.733, 23.272], [9.988, 6.224, 21.797], [5.25, 2.242, 15.72], [2.143, 6.233, 18.844], [4.52, 6.208, 19.712], [9.984, 9.727, 21.801], [7.32, 0.97, 22.901], [7.312, 9.704, 19.556], [6.178, 6.223, 23.32], [4.738, 6.226, 21.792], [7.268, 6.394, 19.248], [0.6, 4.474, 21.512], [3.751, 6.337, 14.9], [9.866, 9.758, 19.639], [2.076, 4.477, 22.898], [4.734, 9.727, 21.799], [6.173, 9.723, 23.327], [3.321, 0.984, 21.317], [9.453, 4.524, 14.968], [8.896, 8.454, 15.509], [2.49, 8.416, 17.17], [4.027, 8.184, 15.834], [8.118, 1.534, 13.038], [0.728, 2.278, 11.186], [8.806, 5.918, 17.208], [0.584, 9.947, 15.783], [8.689, 5.746, 11.371], [4.864, 4.823, 12.887], [3.078, 8.854, 14.173], [4.628, 9.732, 19.64], [10.137, 8.14, 17.693], [2.243, 4.816, 12.001], [9.267, 6.625, 13.877], [2.898, 4.81, 15.946], [5.538, 8.866, 11.523], [7.017, 1.122, 17.762], [5.739, 5.948, 14.232], [5.989, 7.414, 15.52]]}, "run_times": ["melt and quench of 2 cells with the learned potential PET-MAD, 64 runs (164 atoms): 2,154 to 6,388 s each on 4 vCPUs (AMD EPYC, Intel Xeon).", "r²SCAN relaxation, 127 runs (164 atoms): 113 to 1,072 s each on 16 vCPUs (AMD EPYC, Intel Xeon).", "HSE06 single point, 3 runs (164 atoms): 432 to 1,224 s each on 16 vCPUs (AMD EPYC, Intel Xeon)."]}